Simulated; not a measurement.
{"material": "amorphous SiO₂/largely crystalline HfO₂ with an oxide layer of 75% Be and 25% Th", "family": "dipole layers between amorphous silica and largely crystalline hafnia", "design": {"dopant": "Be", "codopant": "Th", "share": 25}, "added_cations_1e14_per_cm2": {"Be": 5.44, "Th": 1.81}, "method": "Learned potentials made this structure. NEP89 quenched the two films, and PET-MAD relaxed them, and then, with every mass set to 25 u, melted the middle of the stack at 5000 K, held it at 3200 K for 4.5 ps, cooled it to 1400 K in 9 ps and then to 100 K, and relaxed it. r²SCAN at 500 eV (PAW, Γ point, dipole correction) then relaxed it for up to 12 steps, towards 0.12 eV/Å. Atoms tagged 0 stayed where the potentials put them, and those tagged 2 moved as one body. The undoped stacks' and crystalline oxides' values were calculated beforehand in the DFT code, with the same PAW files. A threshold shift is the vacuum step of a blank, which is the same stack with a layer of HfO₂, less this stack's.", "check_against_measurements": "This method missed its check: for six elements, differences between mean shifts were 0.32 V off, where 0.25 was allowed and predicting no change gives 0.44. That supports a large change's direction, and not its size. The other quantities are unchecked. No measured shift was compared for Be. No measured shift was compared for Th.", "limits": "There is no silicon channel, gate metal or fixed charge, and the layer was put at the interface by hand. The potentials have no explicit long-range electrostatics. PET-MAD's energies favour large dipoles more than r²SCAN's do, so it probably exaggerates differences between layers. The slab's free faces can set its gap. The melt's height is fixed by an assumed volume for each oxide, which the added thickness mostly repeats.", "note": "This is one small glass. Its step scatters from glass to glass by 0.6 to 1.2 V, depending on the layer, so only the mean of many is a prediction. A state's shares are as the DFT code divides it among the atoms, and another division would give other shares.", "zero_of_the_shifts": "The blank only adds HfO₂ to HfO₂, which should shift nothing, yet its vacuum step lies 0.26 ± 0.05 V from that of the stack with no layer, for an unknown cause. So the zero of these shifts is unsure by about that much, and those from the blank were mostly more negative than the measured ones. This layer's mean shift is negative from the blank and positive from the stack with no layer, so the calculation doesn't show which way it moves a threshold.", "threshold_shift_of_all_cells_V": {"mean": -0.109, "standard_error": 0.065, "cells": 127, "mean_from_the_stack_with_no_layer": 0.157}, "r2SCAN": {"vacuum_step_hafnia_less_silica_eV": 0.036, "slab_gap_eV": 3.89, "highest_filled_state_shares": {"O": 0.96, "Si": 0.0, "Hf": 0.04, "Be": 0.0, "Th": 0.0}, "lowest_empty_state_shares": {"O": 0.65, "Si": 0.34, "Hf": 0.0, "Be": 0.01, "Th": 0.0}, "threshold_shift_V": -1.207, "largest_force_left_eV_per_angstrom": 1.093, "dopants": {"Be": {"effective_coordination_number": 3.22, "oxygen_bond_angstrom": 1.576, "share_of_its_oxygens_on_Si": 0.76, "share_of_its_oxygens_on_Hf": 0.47}, "Th": {"effective_coordination_number": 5.52, "oxygen_bond_angstrom": 2.35, "share_of_its_oxygens_on_Si": 0.31, "share_of_its_oxygens_on_Hf": 0.85}}, "Si_O_Si_bridges": 39, "oxygens_on_one_Si": 17, "O_O_bonds": 0}, "structure_from_the_learned_potentials": {"cell_angstrom": [10.5, 10.5, 28.0], "elements": "O O O O O Si Si O O O O O O O Si O O Si O O O Si Si Si Si O O Si O O O Si O Si O O O O O O O Si O O O Si O Si O O Si Si O O Si O Si O O Si Si O O O Si O Si O O Si O Si Hf Hf Hf Hf Hf O O O O Hf O O Hf O Hf Hf Hf O O O O Hf O Hf O O O O O O O O O O O O O O O Hf Hf O Hf O Hf O O O Hf O Hf O O O O Hf O Hf O Hf Hf Hf O O O O O O O O O Hf O Be Th Th O Be Be O Be O O Be O Be O O O O", "tags": "111011110011111000011110100010110000011011011000010000010010110001100001212121212122212122111222111222212211211212212212111122111111212212212211111111111111111111", "positions_angstrom": [[4.23, 4.301, 14.292], [2.341, 7.917, 10.623], [2.28, 4.457, 9.909], [6.349, 4.383, 5.694], [6.841, 8.935, 9.271], [0.814, 8.245, 13.82], [3.618, 3.816, 10.636], [3.919, 1.576, 14.112], [3.03, 7.819, 6.046], [0.044, 4.913, 8.424], [0.059, 0.446, 9.692], [3.246, 3.325, 12.136], [8.12, 0.57, 10.404], [6.5, 6.273, 9.091], [4.298, 2.866, 13.302], [4.617, 9.996, 6.215], [5.6, 1.878, 5.7], [1.66, 4.864, 8.481], [2.139, 3.711, 7.448], [4.174, 2.416, 9.947], [7.275, 9.13, 14.633], [9.789, 3.034, 13.088], [2.418, 8.394, 9.178], [7.954, 4.515, 5.958], [6.359, 5.001, 10.158], [3.749, 8.804, 8.395], [10.024, 2.492, 7.38], [2.183, 3.877, 5.828], [9.979, 4.62, 12.757], [4.959, 3.397, 7.773], [9.279, 8.84, 16.903], [6.806, 9.84, 13.208], [3.728, 3.622, 5.398], [8.817, 10.15, 6.094], [9.662, 0.844, 5.363], [1.021, 2.878, 5.232], [1.15, 9.013, 8.393], [7.341, 5.253, 11.402], [4.765, 4.951, 10.526], [2.187, 6.271, 7.885], [0.02, 2.498, 14.415], [3.076, 5.511, 13.966], [5.723, 0.973, 8.173], [9.303, 8.705, 9.937], [0.783, 7.557, 15.286], [6.803, 7.678, 8.245], [1.872, 5.429, 5.419], [10.202, 9.527, 8.877], [5.679, 7.827, 7.076], [6.178, 6.46, 13.669], [5.149, 3.364, 6.146], [10.038, 2.383, 5.752], [9.385, 9.998, 7.596], [8.171, 4.303, 7.574], [5.798, 0.552, 6.591], [6.6, 3.401, 9.641], [9.48, 3.697, 8.322], [8.848, 3.365, 5.212], [8.194, 3.181, 13.465], [4.233, 8.568, 6.881], [7.891, 9.438, 10.422], [9.291, 2.916, 9.712], [7.244, 10.468, 6.211], [8.555, 5.945, 5.442], [9.135, 7.288, 6.161], [3.084, 6.097, 12.496], [5.457, 2.441, 8.951], [8.223, 7.359, 7.52], [0.26, 7.228, 6.339], [1.817, 6.752, 6.374], [8.934, 8.699, 5.36], [9.509, 1.466, 10.421], [0.943, 1.355, 22.352], [1.431, 4.948, 18.981], [3.537, 3.105, 21.267], [1.698, 8.538, 18.896], [8.786, 6.605, 21.244], [6.156, 3.064, 18.365], [2.421, 4.854, 20.971], [4.749, 4.712, 16.845], [7.666, 4.856, 20.959], [10.176, 1.362, 18.58], [4.908, 3.109, 22.74], [7.35, 10.1, 22.777], [6.202, 1.354, 22.363], [5.251, 10.014, 13.077], [3.538, 6.607, 21.264], [4.475, 9.51, 17.38], [8.784, 10.105, 21.243], [2.095, 3.103, 22.788], [3.142, 3.431, 19.167], [6.88, 4.748, 15.434], [6.39, 9.509, 18.249], [6.203, 4.855, 22.36], [10.152, 3.105, 22.719], [0.947, 4.853, 22.354], [2.725, 8.288, 17.186], [7.45, 9.051, 11.915], [5.004, 1.0, 17.513], [4.948, 1.361, 20.782], [4.948, 8.355, 20.78], [7.351, 6.605, 22.775], [2.093, 6.606, 22.78], [3.041, 6.473, 19.118], [7.667, 8.354, 20.956], [10.195, 1.358, 20.762], [8.608, 2.768, 19.086], [2.707, 2.577, 16.334], [10.195, 8.359, 20.764], [1.592, 4.892, 14.309], [5.264, 7.568, 16.804], [6.204, 8.353, 22.359], [8.054, 8.43, 18.478], [7.351, 3.106, 22.777], [0.947, 8.356, 22.351], [2.001, 5.06, 17.048], [3.536, 10.108, 21.263], [4.907, 10.108, 22.735], [7.591, 0.763, 13.458], [2.092, 10.106, 22.784], [9.904, 6.817, 16.442], [8.621, 10.35, 19.164], [4.151, 2.87, 17.625], [0.764, 10.202, 18.759], [10.154, 6.606, 22.718], [4.907, 6.607, 22.74], [7.986, 1.194, 16.961], [3.567, 6.418, 17.117], [8.4, 6.559, 19.219], [7.74, 5.241, 13.374], [3.44, 9.745, 19.105], [0.94, 3.328, 16.155], [8.784, 3.106, 21.244], [6.883, 1.15, 18.562], [2.419, 1.358, 20.969], [10.195, 4.854, 20.766], [0.152, 1.41, 16.63], [2.422, 8.359, 20.97], [4.945, 4.86, 20.781], [0.638, 3.21, 18.35], [10.151, 10.111, 22.717], [7.666, 1.355, 20.965], [9.684, 4.782, 16.686], [6.773, 7.304, 15.293], [0.642, 7.038, 12.713], [3.357, 8.344, 14.637], [9.227, 0.247, 15.303], [7.696, 4.638, 17.891], [0.51, 6.836, 18.32], [0.6, 5.542, 13.226], [4.326, 0.114, 14.156], [9.973, 1.918, 11.911], [5.381, 4.599, 15.429], [5.813, 2.882, 12.809], [7.801, 6.862, 16.995], [7.076, 2.181, 13.176], [2.389, 8.564, 13.42], [2.28, 7.364, 12.148], [10.367, 9.534, 13.84], [4.036, 9.576, 15.319], [8.695, 6.592, 14.594], [3.486, 6.733, 15.009]]}, "structure_after_r2SCAN": {"cell_angstrom": [10.5, 10.5, 28.0], "elements": "O O O O O Si Si O O O O O O O Si O O Si O O O Si Si Si Si O O Si O O O Si O Si O O O O O O O Si O O O Si O Si O O Si Si O O Si O Si O O Si Si O O O Si O Si O O Si O Si Hf Hf Hf Hf Hf O O O O Hf O O Hf O Hf Hf Hf O O O O Hf O Hf O O O O O O O O O O O O O O O Hf Hf O Hf O Hf O O O Hf O Hf O O O O Hf O Hf O Hf Hf Hf O O O O O O O O O Hf O Be Th Th O Be Be O Be O O Be O Be O O O O", "tags": "111011110011111000011110100010110000011011011000010000010010110001100001212121212122212122111222111222212211211212212212111122111111212212212211111111111111111111", "positions_angstrom": [[3.959, 4.091, 14.231], [2.3, 7.868, 10.604], [2.192, 4.415, 9.908], [6.349, 4.383, 5.694], [6.856, 8.998, 9.158], [0.523, 8.098, 13.684], [3.524, 3.759, 10.606], [3.696, 1.365, 13.924], [3.03, 7.819, 6.046], [0.044, 4.913, 8.424], [0.081, 0.452, 9.628], [3.049, 3.213, 12.043], [8.133, 0.551, 10.375], [6.474, 6.299, 9.129], [4.067, 2.717, 13.226], [4.617, 9.996, 6.215], [5.6, 1.878, 5.7], [1.66, 4.864, 8.481], [2.139, 3.711, 7.448], [4.122, 2.382, 9.903], [6.984, 8.979, 14.392], [9.665, 2.917, 12.944], [2.413, 8.395, 9.18], [7.954, 4.515, 5.958], [6.238, 5.023, 10.192], [3.749, 8.804, 8.395], [10.024, 2.492, 7.38], [2.183, 3.877, 5.828], [9.75, 4.531, 12.742], [4.959, 3.397, 7.773], [8.818, 8.593, 16.696], [6.511, 9.703, 12.998], [3.728, 3.622, 5.398], [8.817, 10.15, 6.094], [9.662, 0.844, 5.363], [1.021, 2.878, 5.232], [1.15, 9.013, 8.393], [7.052, 5.311, 11.542], [4.63, 4.928, 10.449], [2.187, 6.271, 7.885], [-0.238, 2.375, 14.32], [2.874, 5.343, 13.878], [5.723, 0.973, 8.173], [9.3, 8.701, 9.928], [0.436, 7.368, 15.131], [6.803, 7.678, 8.245], [1.872, 5.429, 5.419], [10.202, 9.527, 8.877], [5.679, 7.827, 7.076], [5.73, 5.851, 14.186], [5.149, 3.364, 6.146], [10.038, 2.383, 5.752], [9.385, 9.998, 7.596], [8.171, 4.303, 7.574], [5.798, 0.552, 6.591], [6.549, 3.426, 9.677], [9.48, 3.697, 8.322], [8.848, 3.365, 5.212], [8.04, 2.936, 13.031], [4.233, 8.568, 6.881], [7.874, 9.431, 10.356], [9.248, 2.905, 9.692], [7.244, 10.468, 6.211], [8.555, 5.945, 5.442], [9.135, 7.288, 6.161], [2.937, 5.984, 12.428], [5.438, 2.441, 8.959], [8.223, 7.359, 7.52], [0.26, 7.228, 6.339], [1.817, 6.752, 6.374], [8.934, 8.699, 5.36], [9.521, 1.443, 10.358], [0.766, 1.143, 22.166], [1.298, 4.726, 18.808], [3.361, 2.893, 21.081], [1.5, 8.32, 18.734], [8.609, 6.393, 21.058], [5.91, 2.869, 18.239], [2.244, 4.642, 20.786], [4.763, 4.69, 16.616], [7.489, 4.644, 20.773], [10.027, 1.157, 18.442], [4.731, 2.897, 22.555], [7.174, 9.888, 22.591], [6.026, 1.142, 22.177], [4.955, 9.798, 12.814], [3.362, 6.395, 21.078], [4.2, 9.438, 17.23], [8.607, 9.893, 21.057], [1.918, 2.891, 22.602], [3.011, 3.244, 18.954], [6.876, 3.954, 15.297], [6.07, 9.382, 18.163], [6.026, 4.643, 22.175], [9.976, 2.893, 22.533], [0.77, 4.641, 22.168], [2.502, 8.121, 16.997], [7.271, 8.953, 11.753], [4.711, 0.899, 17.333], [4.771, 1.149, 20.596], [4.771, 8.143, 20.594], [7.175, 6.393, 22.589], [1.916, 6.394, 22.595], [2.86, 6.302, 18.956], [7.49, 8.142, 20.77], [10.018, 1.146, 20.576], [8.397, 2.47, 18.836], [2.457, 2.314, 16.164], [10.019, 8.147, 20.578], [1.38, 4.738, 14.17], [5.044, 7.529, 16.713], [6.027, 8.141, 22.173], [7.712, 8.228, 18.383], [7.174, 2.894, 22.591], [0.77, 8.144, 22.166], [1.954, 4.797, 16.905], [3.359, 9.896, 21.078], [4.73, 9.896, 22.55], [7.266, 0.619, 13.279], [1.915, 9.894, 22.599], [9.645, 6.647, 16.381], [8.406, 10.115, 18.962], [3.968, 2.813, 17.34], [0.527, 9.947, 18.5], [9.977, 6.394, 22.532], [4.73, 6.395, 22.554], [7.545, 0.953, 16.681], [3.426, 6.264, 16.979], [8.308, 6.403, 19.02], [7.525, 4.924, 13.457], [3.193, 9.568, 18.952], [0.728, 3.138, 16.016], [8.607, 2.894, 21.058], [6.631, 0.96, 18.386], [2.243, 1.146, 20.783], [10.018, 4.642, 20.58], [-0.205, 1.25, 16.476], [2.245, 8.147, 20.785], [4.769, 4.648, 20.595], [0.471, 2.997, 18.222], [9.974, 9.899, 22.532], [7.49, 1.143, 20.78], [9.565, 4.607, 16.497], [6.526, 7.256, 15.303], [0.455, 6.895, 12.556], [3.037, 8.181, 14.603], [8.88, 0.104, 15.141], [7.488, 4.272, 17.582], [0.376, 6.615, 18.106], [0.398, 5.436, 13.141], [4.057, -0.106, 13.935], [10.096, 1.847, 11.804], [5.384, 4.616, 15.107], [5.576, 2.795, 12.698], [7.435, 6.544, 16.878], [6.831, 2.036, 12.959], [2.114, 8.439, 13.366], [2.116, 7.248, 12.096], [10.056, 9.369, 13.676], [3.839, 9.402, 15.136], [8.341, 6.425, 14.516], [3.195, 6.584, 14.925]]}, "run_times": ["melt and quench of 2 cells with the learned potential PET-MAD, 64 runs (162 atoms): 2,350 to 7,315 s each on 4 vCPUs (AMD EPYC, Intel Xeon).", "r²SCAN relaxation, 128 runs (162 atoms): 141 to 1,270 s each on 16 vCPUs (AMD EPYC, Intel Xeon).", "HSE06 single point, 4 runs (162 atoms): 645 to 1,052 s each on 16 vCPUs (AMD EPYC, Intel Xeon)."]}